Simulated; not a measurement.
{"formula": "SrLaCo2Si2", "space_group": "P4mm", "property": "optical response and colour of a metal", "method": {"name": "r²SCAN", "program": "dft", "known_error": "In our tests on 21 metals, its reflectance near 633 nm missed the measured one by 4 percentage points in the median, but by 19 to 28 in copper, TiN and AuAl₂, and in an earlier test by 38 in VN."}, "notes": ["The spectrum is that of independent particles, without local fields or spin–orbit coupling. The free electrons' damping isn't calculated, but taken as 0.1 eV. The transitions between bands are smeared by 0.1 eV, and their lifetimes, which would smooth peaks and dips, are left out.", "A reflectance is a flat surface's at normal incidence, and the colour is that of its mirror reflection in daylight. They and ε are means over polarisations. The film is free-standing and has that mean ε, and the sunlight is AM1.5G. The sphere is far smaller than the wavelength, and a value for a range is a mean over photon energy. The dip is the lowest clear local minimum from 390 to 750 nm, and its place is only rough.", "The lowest plasmon is taken as the first energy at which ε₁ rises through zero with an ε₂ under 2, or under 5 if that zero is sharp. The strongest peak of energy loss can lie far higher. Over 8 eV ε₁ often grazes zero, so the plasmon can be many eV wide, and another zero could have counted. Its energy hasn't been tested against measurement.", "The remaining notes are on the crystal's structure and ground state.", "r²SCAN puts the magnetic metals Cr, Fe and Co too low in energy beside many of their compounds, so one that has been made can seem unstable, most of all where that element is among its competing phases."], "caution": "The crystal's structure or ground state is in some doubt; see the notes after the results.", "values": {"unscreened_plasma_energy_of_free_electrons_eV": 2.03, "least_unscreened_plasma_energy_over_polarisations_eV": 1.88, "polarisation_of_plasmon_and_onset": "across c", "lowest_plasmon_eV": 13.5, "interband_onset_eV": null, "reflectance_percent": {"450 nm": 38, "550 nm": 43, "633 nm": 52, "650 nm": 52}, "permittivity_at_633_nm": {"ε1": -1.1, "ε2": 16}, "dip_in_reflectance": {"wavelength_nm": 430, "reflectance_percent": 34}, "interband_ε2": {"0.5 eV": 56, "0.75 eV": 35, "1 eV": 27, "1.25 eV": 21, "1.5 eV": 19, "2 eV": 15, "3 eV": 10, "5 eV": 4.7}, "plasmonic_quality_−ε1/ε2_at_633_nm": 0.07, "colour_CIELAB": {"L*": 73, "a*": 5, "b*": 8, "C*": 9}, "sunlight_absorbed_by_an_opaque_piece_percent": 50, "daylight_through_a_10_nm_film_percent": 37, "width_of_hyperbolic_range_eV": 0.0, "absorption_of_a_small_sphere_in_water_um2_per_um3": {"400 to 700 nm": 22, "700 to 1350 nm": 6.9}, "mean_interband_ε2_from_800_to_2500_nm": 29}, "structure": {"cell": {"a": 3.881, "c": 8.866}, "sites": [["Sr", "1a", 0, 0, 0], ["La", "1b", 0.5, 0.5, 0.4082], ["Co", "2c", 0.5, 0, 0.6925], ["Si", "1a", 0, 0, 0.5634], ["Si", "1b", 0.5, 0.5, 0.822]], "relaxed_in": "r²SCAN", "starting_structure": "a calculated one from the Open Quantum Materials Database"}, "ground_state": {"method": "r²SCAN", "program": "dft", "energy_above_hull_meV_per_atom": 43, "magnetic_order": "none"}, "notes_on_the_results": {"notes": ["The free electrons' plasma energy is 2.03 eV (2.1 across c and 1.9 along c). The plasmon is given for light polarised across c, where the crystal conducts best. That polarisation's ε₁ first rises through zero at 0.24 eV, but with an ε₂ of 51 that is too damped to count as a plasmon. The lowest zero that is sharp, or has little loss, is the plasmon at 13.50 eV.", "Up to 8 eV, the mean ε₂ of the transitions between bands has a local peak of 57 at 0.5 eV. For light polarised across c, the ε₂ of the transitions between bands is already over 1 at 0.3 eV, the lowest energy that is looked at, so no onset is given. A clear window, in which it stays under 1 just above the plasmon, is looked for only where the plasmon lies under 5 eV.", "At 633 nm, depending on the polarisation, it reflects 53% across c and 50% along c, a contrast of 3 points.", "Between 0.5 and 5 eV, a small sphere of it in water absorbs with its most prominent peak at 4.40 eV, where its cross-section for each volume is 86 μm² per μm³ and ε is −1.9 + 4.1i for the polarisation that absorbs most. The sphere's plasmon needs ε₁ near −3.5 and a small ε₂.", "From 0.72 eV to 1.96 eV, ε₁ is negative for one polarisation and positive for another, and that is the widest of several such stretches. But to count as hyperbolic it has to be larger in size than ε₂ in both, and no such range is 0.05 eV wide. Within that stretch it comes nearest at 0.97 eV, where ε is 8.7 + 25i across c and −12 + 35i along c.", "Local fields would change ε most for light polarised perpendicular to its layers. r²SCAN misplaces the f levels of La, so the transitions from or to them are unreliable.", "The remaining notes are on the crystal's structure and ground state.", "The crystal's relaxation moved far from the starting structure."]}, "run_times": {"this_property": ["r²SCAN single point with independent-particle optics (6 atoms, 432 k-points, 98 bands, k·p interpolation between the k-points): 2.4 min on 4 vCPUs (Intel Xeon)."]}}